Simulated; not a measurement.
{"formula": "C4H6CdO6", "space_group": "P-1", "property": "effective masses", "method": {"name": "r²SCAN+rVV10 without spin–orbit coupling or phonons, as the bare bands' conductivity masses, averaged over each edge's carriers at 300 K", "program": "The DFT code and BoltzTraP2 26.3.1"}, "notes": ["A carrier's mass is the harmonic mean over directions.", "The distance to the next band is the least at one k-point, among the states within 0.1 eV of the edge.", "Values are capped at 50 mₑ. A heavier mass is only rough, and the interpolation's noise can make it far too light.", "Coordinates of k are in the reciprocal axes of the conventional cell.", "The remaining notes are on the crystal's structure and ground state.", "The gap in r²SCAN+rVV10 is typically 20 to 30% too narrow, by our tests."], "caution": "Some of these results are doubtful; see the notes after them.", "values": {"electron_mass_mₑ": 5.5, "electron_masses_by_direction_mₑ": {"along a": 2.0, "at 15° from the normal to the ab plane": 33, "at 23° from [011]": "over 50"}, "electron_mass_within_layers_mₑ": 15, "electron_density_of_states_mass_mₑ": 9.5, "effective_density_of_conduction_states_at_300_K_per_cm3": 7.3e+20, "conduction_bottom_at": "zone-boundary point k = (0, 0, 0.5)", "distance_to_the_next_conduction_band_eV": 0.64, "hole_mass_mₑ": 8.1, "hole_masses_by_direction_mₑ": {"at 19° from b": 6.1, "at 23° from [10−1]": 6.6, "at 27° from the normal to the bc plane": 19}, "hole_mass_within_layers_mₑ": 6.4, "hole_density_of_states_mass_mₑ": 10, "effective_density_of_valence_states_at_300_K_per_cm3": 8.1e+20, "valence_top_at": "near k = (0.05, −0.15, 0.24)", "distance_to_the_next_valence_band_eV": 0.02}, "structure": {"cell": {"a": 6.531, "b": 7.634, "c": 7.623, "alpha": 69.29, "beta": 90.03, "gamma": 68.73}, "sites": [["Cd", "2i", 0.1564, 0.3216, 0.3915], ["H", "2i", 0.146, 0.7795, 0.028], ["H", "2i", 0.167, 0.7858, 0.7227], ["H", "2i", 0.2385, 0.5496, 0.8503], ["H", "2i", 0.4342, 0.832, 0.4088], ["H", "2i", 0.4224, 0.6433, 0.5741], ["H", "2i", 0.4869, 0.2046, 0.8526], ["C", "2i", 0.0344, 0.9044, 0.0619], ["C", "2i", 0.0438, 0.1528, 0.7521], ["C", "2i", 0.3551, 0.1883, 0.1188], ["C", "2i", 0.4658, 0.0989, 0.9834], ["O", "2i", -0.0176, 0.6616, 0.3302], ["O", "2i", 0.1376, 0.0263, 0.6789], ["O", "2i", 0.1884, 0.652, 0.7189], ["O", "2i", 0.2906, 0.3777, 0.0749], ["O", "2i", 0.324, 0.0755, 0.2756], ["O", "2i", 0.48, 0.3128, 0.5129]], "relaxed_in": "r²SCAN+rVV10", "starting_structure": "a measured one from the Crystallography Open Database"}, "ground_state": {"method": "r²SCAN+rVV10", "program": "dft", "energy_above_hull_meV_per_atom": 127, "magnetic_order": "none"}, "notes_on_the_results": {"notes": ["Electrons, whose edge lies at the zone-boundary point k = (0, 0, 0.5): 1.99 mₑ along a, 32.7 at 15° from the normal to the ab plane and 74 at 23° from [011], with a harmonic mean of 5.49. Within the layers the mass runs from 8.80 mₑ at 22° from [10−1] to 62 at 16° from the normal to the ac plane, with a harmonic mean of 15.4, or 15.0 with the heavier counted as 50. Their density-of-states mass, with all bands and valleys, is 9.46 mₑ. At the edge's own wavevector, the next band lies 1.00 eV higher. Among the states within 0.1 eV of the edge, that vertical distance falls to about 0.64 eV.", "The remaining notes are on the crystal's structure and ground state.", "Its volume ends 6% smaller than in the measured structure from which it began. The calculation leaves out thermal and zero-point expansion."], "on_the_method": {"known_error": "We have no test on bands as narrow as its electrons' and holes', whose masses depend strongly on the functional, and whose real carriers often hop as small polarons."}}, "run_times": {"this_property": ["r²SCAN+rVV10 single point with band energies, 6 runs (34 atoms, 36 k-points): from 7 s (bands at 2 k-points) to 29 s (bands at 320 k-points) on 16 vCPUs (AMD EPYC), summing to 99 s.", "BoltzTraP2, band interpolation and Boltzmann transport (34 atoms, 8 bands, 382 irreducible k-points): 8 s on 4 vCPUs (AMD EPYC).", "Together these used 27 vCPU-minutes."]}}